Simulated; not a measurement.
{"formula": "Ta2SeS3", "space_group": "P-6m2", "property": "a calculation that gave no result", "of": {"calculation": "magnetocrystalline anisotropy", "settings": {"functional": "r2SCAN", "self-consistent": false}}, "method": {"name": "magnetocrystalline anisotropy, for the crystal as relaxed in r²SCAN+rVV10", "program": "dft"}, "notes": ["The remaining notes are on the crystal's structure and ground state.", "The magnetic orders were compared without spin–orbit coupling, which is strong on Ta, and can change which is lowest."], "caution": "The crystal's structure or ground state is in some doubt; see the notes after the results.", "structure": {"cell": {"a": 3.357, "c": 25.005}, "sites": [["Ta", "1a", 0, 0, 0], ["Ta", "1b", 0, 0, 0.5], ["Ta", "2h", "1/3", "2/3", 0.2456], ["Se", "2h", "1/3", "2/3", 0.4321], ["S", "2g", 0, 0, 0.1838], ["S", "2g", 0, 0, 0.3075], ["S", "2h", "1/3", "2/3", 0.0618]], "relaxed_in": "r²SCAN+rVV10", "starting_structure": "a calculated one from the Alexandria database"}, "ground_state": {"method": "r²SCAN+rVV10", "program": "dft", "energy_above_hull_meV_per_atom": 13, "magnetic_order": "ferromagnetic", "kind_of_order_is_decided_in_this_method": false}, "notes_on_the_results": {"notes": ["The anisotropy is not settled, since the spins' response to spin–orbit coupling could not be solved.", "The remaining notes are on the crystal's structure and ground state.", "The magnetic order is undecided, since the lowest states are too close to rank with confidence. DFT often gives a metal weak moments that the real one lacks, so this one's may not be real.", "Spin–orbit coupling takes the ground state's density of states at the Fermi level from 0.47 to 0.61 per eV per atom."]}, "run_times": {"this_calculation": ["r²SCAN single point with force-theorem magnetic anisotropy, stopped by an error (12 atoms, 242 k-points, spin-polarised): 77 s on 16 vCPUs (AMD EPYC)."]}}